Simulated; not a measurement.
{"formula": "SrCuMn2Se4", "space_group": "Cmcm", "property": "Bader charges", "method": {"name": "r²SCAN, with Bader's analysis of the density", "program": "our DFT code", "known_error": "In our tests on over 100 crystals, our DFT code's and VASP's mean charges of an element differed by 0.01 e in the median, and by about 0.3 e at most, in perchlorates, where our DFT code's match a calculation with all the electrons."}, "notes": ["A Bader charge is not an oxidation state: in a salt it's usually smaller, and in an alloy it also counts how the atoms share the space.", "Our own script averages the atoms' charges, and gives any maximum of the density on a bond between two like atoms of a non-metal or metalloid to those atoms.", "Electrons between the atoms, as in an electride, count as an atom's unless the density has a maximum there.", "The remaining notes are on the crystal's structure and ground state.", "Without a U, r²SCAN can turn an insulating sulfide or selenide with moments into a metal, as r²SCAN did GaV₄S₈ in our tests, though most such metals had no gap in HSE06 either.", "r²SCAN can give a metal moments that are too large, or that the real one lacks, and can choose the wrong order."], "values": {"mean_charges_e": {"Sr": 1.5, "Cu": 0.38, "Mn": 1.21, "Se": -1.08}, "mean_basin_volumes_Å3": {"Sr": 18.8, "Cu": 13.1, "Mn": 12.5, "Se": 29.4}}, "structure": {"cell": {"a": 3.956, "b": 12.991, "c": 13.566}, "sites": [["Sr", "4c", 0, 0.1239, 0.25], ["Cu", "4c", 0, 0.846, 0.25], ["Mn", "8f", 0, 0.3703, 0.0624], ["Se", "4a", 0, 0, 0], ["Se", "4c", 0, 0.4457, 0.25], ["Se", "8f", 0, 0.2647, 0.6068]], "relaxed_in": "r²SCAN", "starting_structure": "a calculated one from the Alexandria database"}, "ground_state": {"method": "r²SCAN", "program": "our DFT code", "energy_above_hull_meV_per_atom": 82, "magnetic_order": "ferromagnetic"}, "run_times": {"this_property": ["Our DFT code, r²SCAN single point with Bader charges (16 atoms, 324 k-points, spin-polarised): 94 s on 16 vCPUs (AMD EPYC)."]}}